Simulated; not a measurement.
{"formula": "Mg3HgS4", "space_group": "P-43m", "property": "Pockels effect", "method": {"name": "r²SCAN perturbation theory for χ⁽²⁾, the Raman tensors, the Born charges and the vibrations at Γ, in a clamped cell at 0 K and at low optical frequency", "program": "The DFT code, with our own scripts for combining those by Veithen, Gonze and Ghosez's formula", "known_error": "In our tests on ten bulk crystals with gaps over 1.5 eV in r²SCAN, a main entry was typically 16% from the measured one and 0.6 to 1.3 times it, but three or four times off against films of AlN and GaN, and other entries were rougher."}, "notes": ["r is in Voigt's notation, with x, y and z along a, b and c. Symmetry gives the entries that aren't listed, and all change sign in the inverted crystal.", "Each largest value is over all polarisations of the light and directions of the field. The field's sense, which isn't given, is the one that makes r positive, and its parts' signs follow that.", "A field E changes the refractive index n by −n³rE/2.", "A direction in square brackets is a lattice vector's.", "The tests that give the known error had no compound of Hg.", "The values leave out spin–orbit coupling.", "The remaining notes are on the crystal's structure and ground state.", "The gap in r²SCAN is typically 20 to 30% too narrow, by our tests."], "values": {"largest_r_pm_per_V": 3.67, "largest_n3r_pm_per_V": 36.5, "largest_n3r_over_the_permittivity_along_the_field_pm_per_V": 4.3, "of_the_largest_r": {"light_polarised": "along [111]", "field": "along [111]", "electrons_part_pm_per_V": 1.68, "ions_part_pm_per_V": 1.99, "clamped_permittivity_along_the_field": 8.49, "vibrations_that_give_most": [{"frequency_cm-1": 56, "part_pm_per_V": 2.57, "kinetic_energy": "41% on Hg, 33% on S and 26% on Mg"}, {"frequency_cm-1": 225, "part_pm_per_V": -0.79, "kinetic_energy": "80% on S and 12% on Mg"}]}, "r_pm_per_V": {"r41": -3.18}, "electrons_parts_pm_per_V": {"r41": -1.46}, "ions_parts_pm_per_V": {"r41": -1.72}, "refractive_index": 2.15}, "structure": {"cell": {"a": 5.724}, "sites": [["Mg", "3c", 0, 0.5, 0.5], ["Hg", "1a", 0, 0, 0], ["S", "4e", 0.2587, 0.2587, 0.2587]], "relaxed_in": "r²SCAN", "starting_structure": "a calculated one, made by putting other elements into a structure from the Materials Project or the Crystallography Open Database and relaxing it with the learned potential PET-OMat"}, "ground_state": {"method": "r²SCAN", "program": "dft", "energy_above_hull_meV_per_atom": 34, "magnetic_order": "none"}, "notes_on_the_results": {"notes": ["The electrons' response keeps r²SCAN's own gap, which is about 2.4 eV on its k-mesh, though a mesh can miss the band edges. The cell is clamped, as above its acoustic resonances, so the part that a piezoelectric strain adds is left out.", "The product n³r is largest for about the same light and field as r.", "The ratio of n³r to the clamped permittivity along the field is largest for about the same light and field as r."]}, "run_times": {"this_property": ["r²SCAN DFPT Raman tensors and χ⁽²⁾ with their ground state (8 atoms, 4×4×4 k-mesh, 5×5×5 k-mesh for the density and further k-points of its own for the field's response): 34 s on 16 vCPUs (AMD EPYC).", "r²SCAN DFPT Γ-point phonons, permittivity and Born charges with their ground state (8 atoms, 5×5×5 k-mesh, further k-points of its own for the field's response): 23 s on 16 vCPUs (AMD EPYC).", "Together these used 15 vCPU-minutes."]}}